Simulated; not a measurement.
{"formula": "ScAl3N4", "space_group": "Cm", "property": "piezoelectric response", "method": {"name": "r²SCAN, from the Berry phases and stresses of strained cells, the Born charges and the vibrations at Γ, at 0 K", "program": "dft", "known_error": "In our tests of r²SCAN on three crystals like wurtzite, d₃₃ was 2 to 20% from the measured one, and a soft crystal's coefficients, or those whose electrons' and atoms' parts largely cancel, can be much further off."}, "notes": ["The coefficients are the independent ones of one domain, in Voigt's notation, with x along a and y in the plane of a and b. e is for a held strain, and d for a free crystal.", "The remaining notes are on the crystal's structure and ground state.", "The gap in r²SCAN is typically 20 to 30% too narrow, by our tests."], "structure": {"cell": {"a": 11.564, "b": 3.205, "c": 5.596, "beta": 118.94}, "sites": [["Sc", "2a", 0, 0, 0], ["Al", "2a", 0.2402, 0, 0.8994], ["Al", "2a", 0.4946, 0, 0.4882], ["Al", "2a", 0.7479, 0, 0.4151], ["N", "2a", 0.052, 0, 0.6956], ["N", "2a", 0.3007, 0, 0.2941], ["N", "2a", 0.5628, 0, 0.2479], ["N", "2a", 0.7946, 0, 0.7943]], "relaxed_in": "r²SCAN", "starting_structure": "an ordered model of a disordered alloy, made by putting other elements into a structure from the Materials Project or the Crystallography Open Database and relaxing it with the learned potential PET-OMat"}, "values": {"largest_longitudinal_e_C_per_m2": 1.81, "largest_longitudinal_d_pC_per_N": 12.1, "largest_shear_d_pC_per_N": 15.2, "size_of_hydrostatic_d_pC_per_N": 2.7, "largest_longitudinal_g_mV_m_per_N": 98.0, "largest_thickness_coupling_k2_percent": 11.8, "largest_shear_thickness_coupling_k2_percent": 15.4, "largest_clamped_film_e31f_C_per_m2": 1.67, "largest_harvesting_figure_GPa": 25.8, "e_C_per_m2": {"e11": -0.96, "e12": 0.44, "e13": 0.03, "e15": -1.0, "e24": 0.31, "e26": 0.15, "e31": -0.82, "e32": 0.33, "e33": 0.1, "e35": -0.33}, "d_pC_per_N": {"d11": -6.1, "d12": 2.9, "d13": 0.9, "d15": -14.8, "d24": 3.8, "d26": 1.5, "d31": -4.6, "d32": 2.1, "d33": 1.1, "d35": -5.7}, "elastic_constants_GPa": {"C11": 296, "C12": 122, "C13": 120, "C22": 341, "C23": 125, "C33": 331, "C44": 81.1, "C55": 76.6, "C66": 97.7, "C15": -25.8, "C25": -5.7, "C35": -6.2, "C46": 1.0}}, "ground_state": {"method": "r²SCAN", "program": "dft", "energy_above_hull_meV_per_atom": 157, "magnetic_order": "none"}, "notes_on_the_results": {"notes": ["The longitudinal e is largest in size along (x, y, z) = (0.87, 0.00, 0.48), at −1.81 C/m². Of that, +0.55 comes from the electrons with the atoms held, and −2.36 from the atoms' shifts, to which the vibration at 574 cm⁻¹ (50% N and 49% Al, by kinetic energy) gives −1.43.", "A plate's most nearly longitudinal thickness vibration has a coupling k² of up to 11.8%, with the plate's normal along (x, y, z) = (0.87, 0.00, 0.50). Along it, the static permittivity with the cell held is 10.9, and the stiffness against stretching is 253 GPa. A shear thickness vibration's k² is up to 15.4%, with the normal along (x, y, z) = (−1.00, 0.00, 0.10). Its motion is along (x, y, z) = (0.16, 0.00, 0.99), with an e of 1.07 C/m² in size and a stiffness at zero field of 71.7 GPa. The static permittivity along that normal is 10.0.", "In a film that its substrate holds in the plane, the transverse coefficient e₃₁,f, which is the charge on its faces for a stretch in the plane, is up to 1.67 C/m² in size, with the film's normal along (x, y, z) = (0.88, 0.00, 0.47). With that normal, e₃₁,f is +1.67 C/m² for a stretch along (x, y, z) = (−0.47, 0.00, 0.88), against +1.38 for one across that. Of the +1.67, −0.66 comes from the electrons with the atoms held, and +2.33 from the atoms' shifts, to which the vibration at 574 cm⁻¹ (50% N and 49% Al, by kinetic energy) gives +1.36. The harvesting figure e₃₁,f²/ε is up to 25.8 GPa, with the normal along (x, y, z) = (0.89, 0.00, 0.46), where the film's relative permittivity is 12.3.", "In size, the largest longitudinal d is 12.1 pC/N, along (x, y, z) = (0.87, 0.00, 0.49). The largest voltage coefficient g of a plate with electrodes on its faces, which is d over the free crystal's permittivity, both along its normal, is 98.0 mV m/N, along (x, y, z) = (0.87, 0.00, 0.49). The largest shear coefficient of any cut is 15.2 pC/N in size, with the field along (x, y, z) = (−1.00, 0.00, 0.09), and the shear in a plane that contains the field. The hydrostatic coefficient, which is the polarisation that an equal pressure on all sides gives, is 2.7 pC/N in size."]}, "run_times": {"this_property": ["r²SCAN DFPT Γ-point phonons, permittivity and Born charges with their ground state (8 atoms, 96 k-points, further k-points of its own for the field's response): 12 s on 16 vCPUs (AMD EPYC).", "r²SCAN single point with Berry-phase polarisation, 9 runs (8 atoms, 320 k-points): 15 to 29 s each on 4 vCPUs (AMD EPYC), summing to 3.1 min.", "Together these used 16 vCPU-minutes."]}}